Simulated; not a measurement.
{"formula": "BiSiTe3", "space_group": "R-3", "property": "point defect", "of": {"defect": "O on Te's site"}, "method": {"name": "r²SCAN+rVV10 supercell at one k-point, searched from several starting structures in PBEsol, corrected for its size, and set against HSE06's band edges", "program": "VASP 6.6.1, with our DFT code for the band edges and the permittivity, and pydefect 0.10.1 for the correction"}, "notes": ["Charges from +2 to −2 were calculated, in a supercell of 50 atoms whose images lie 11.1 Å apart. There, at one mean-value k-point, away from Γ, VASP relaxed 15 defect structures with PBEsol, and then, with r²SCAN+rVV10, the best at each charge that the defect held. A relaxation stops, often at its first step in the second functional, once it is predicted to gain under 4 meV more in the first or 8 meV in the second, and that gain is counted. One that runs out of steps may have up to 50 meV left. The size correction (after Kumagai and Oba) uses a static permittivity of 10 to 33 by axis.", "O₂ is taken as no richer than at 1000 K and 1 bar, and all else is at 0 K.", "The remaining notes are on the crystal's structure and ground state.", "The ground state's two gaps alone don't show whether spin–orbit coupling has inverted the bands.", "Without spin–orbit coupling, the gap in r²SCAN+rVV10 of a compound of Pb, Bi or Po can be far wider than the real one, as it is in PbTe and Bi₂Te₃.", "With spin–orbit coupling a gap in r²SCAN+rVV10 is usually too narrow, unless the bands are inverted, so it needn't be nearer the real one than the gap without."], "values": {"host_band_gap_eV": 1.24, "stable_charges": [0, -1], "transition_levels": [{"charges": "0/-1", "above_valence_band_eV": 1.14, "below_conduction_band_eV": 0.1}], "formation_energy_with_fermi_level_at_valence_band_top_eV": {"0": 2.33, "-1": 3.47, "-2": 4.88}, "formation_energy_with_fermi_level_in_mid_gap_eV": 2.33, "growth_for_these_energies": {"favours_the_defect": "most", "chemical_potentials_from_elements_at_0_K_eV": {"O": -4.58, "Te": -0.29}, "in_equilibrium_with": ["elemental Si", "solid Bi₂Te₃ from the Materials Project", "solid SiO₂ from the Materials Project"]}, "unpaired_electrons": {"0": 0, "-1": 1}}, "structure": {"cell": {"a": 7.302, "c": 21.84}, "sites": [["Bi", "6c", 0, 0, 0.1671], ["Si", "6c", 0, 0, 0.4471], ["Te", "18f", 0.002, 0.3272, 0.591]], "relaxed_in": "r²SCAN+rVV10", "starting_structure": "a calculated one from the Open Quantum Materials Database"}, "ground_state": {"method": "r²SCAN+rVV10", "program": "our DFT code", "energy_above_hull_meV_per_atom": 0, "magnetic_order": "none"}, "notes_on_the_results": {"notes": ["Aligned by the mean electrostatic potential, HSE06's valence-band top lies 0.16 eV below r²SCAN+rVV10's, and its conduction-band bottom 0.06 eV above r²SCAN+rVV10's, whose gap is 1.02 eV with the supercell's settings. These values leave out spin–orbit coupling, which narrows the ground state's gap by 0.73 eV. Unless it is said below, a deep level stays put while those edges move, so its depth changes by that edge's shift.", "At a charge of 0, it has 1 Si at 1.64 Å, where Te had 1 Si at 2.52 Å, and lies 1.1 Å off the site. At a charge of −1, with one unpaired electron and 56% of the atoms' spin on two Bi, it has 1 Si at 1.63 Å, where Te had 1 Si at 2.52 Å, and lies 1.0 Å off the site.", "At a charge of −2 it or the atoms near it can rearrange, but the best such structure that was found misses being stable by 0.18 eV where it comes nearest: it has 1 Si at 1.68 Å, where Te had 1 Si at 2.52 Å, and lies 1.1 Å off the site, and one Si atom has moved 1.1 Å towards the defect's site.", "The level (0/−1) lies so near the conduction-band bottom that the charge −1 may not be stable. An electron that might trap itself beside it wasn't sought. Only the nearest neighbours are listed, so longer bonds may be left out."], "on_the_method": {"known_error": "This sort of defect wasn't checked systematically, but donors' levels deeper than 0.1 eV were 0.4 eV from measured ones on average, and anion vacancies' 0.6 eV; formation energies were 0.5 eV off for Schottky and Frenkel pairs, nearly all in halides, and a like calculation of neutral oxygen vacancies was 0.8 eV off."}}, "run_times": {"this_property": ["Our DFT code, r²SCAN single point, 2 runs (10 atoms): 7 s (32 k-points) and 12 s (5×5×5 k-mesh) on 4 vCPUs (AMD EPYC).", "Our DFT code, r²SCAN single point with band energies, 3 runs (10 atoms): from 7 s (32 k-points, bands at 4 k-points) to 21 s (32 k-points, bands at 51 k-points) on 4 vCPUs (AMD EPYC), summing to 38 s.", "Our DFT code, HSE06 single point with band energies (10 atoms, 4×4×4 k-mesh, bands at 2 k-points): 1.7 min on 16 vCPUs (AMD EPYC).", "Our DFT code, r²SCAN DFPT Γ-point phonons, permittivity and Born charges with their ground state (10 atoms, 81 k-points, further k-points of its own for the field's response): 97 s on 16 vCPUs (AMD EPYC).", "pydefect, finite-size charge corrections, 14 runs: 2 to 3 s each on 4 vCPUs (AMD EPYC), summing to 31 s.", "Its runs, timed or not, include those on the perfect crystal, and any on an element, but not those behind its hull of competing phases."]}}